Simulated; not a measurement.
{"material": "amorphous SiO₂/largely crystalline HfO₂ with an oxide layer of 50% Dy and 50% Lu", "family": "dipole layers between amorphous silica and largely crystalline hafnia", "design": {"dopant": "Lu", "codopant": "Dy", "share": 50}, "added_cations_1e14_per_cm2": {"Dy": 3.63, "Lu": 3.63}, "method": "Learned potentials made this structure. NEP89 quenched the two films, and PET-MAD relaxed them, and then, with every mass set to 25 u, melted the middle of the stack at 5000 K, held it at 3200 K for 4.5 ps, cooled it to 1400 K in 9 ps and then to 100 K, and relaxed it. r²SCAN in our DFT code at 500 eV (PAW, Γ point, dipole correction) then relaxed it for up to 12 steps, towards 0.12 eV/Å. Atoms tagged 0 stayed where the potentials put them, and those tagged 2 moved as one body. The undoped stacks' and crystalline oxides' values were calculated beforehand in our DFT code, with the same PAW files. A threshold shift is the vacuum step of a blank, which is the same stack with a layer of HfO₂, less this stack's. The learned potential is poor for open 4f shells, so it melted Y in place of Dy, and only the DFT relaxation tells the two apart. There Dy is trivalent, with its 4f electrons held in the core, so their levels are left out of the gap.", "check_against_measurements": "This method missed its check: for six elements, differences between mean shifts were 0.32 V off, where 0.25 was allowed and predicting no change gives 0.44. That supports a large change's direction, and not its size. The other quantities are unchecked. Measured with Dy alone, in other stacks: about −0.25 V from a 1 nm cap, of which an unknown share reached the interface (Van Elshocht et al., Journal of Vacuum Science and Technology B 27, 209, 2009). No measured shift was compared for Lu.", "limits": "There is no silicon channel, gate metal or fixed charge, and the layer was put at the interface by hand. The potentials have no explicit long-range electrostatics. PET-MAD's energies favour large dipoles more than r²SCAN's do, so it probably exaggerates differences between layers. The slab's free faces can set its gap. The melt's height is fixed by an assumed volume for each oxide, which the added thickness mostly repeats.", "note": "This is one small glass. Its step scatters from glass to glass by 0.6 to 1.2 V, depending on the layer, so only the mean of many is a prediction. A state's shares are as our DFT code divides it among the atoms, and another division would give other shares.", "caution": "Some of these results are doubtful; see the notes after them.", "zero_of_the_shifts": "The blank only adds HfO₂ to HfO₂, which should shift nothing, yet its vacuum step lies 0.26 ± 0.05 V from that of the stack with no layer, for an unknown cause. So the zero of these shifts is unsure by about that much, and those from the blank were mostly more negative than the measured ones.", "threshold_shift_of_all_cells_V": {"mean": -0.386, "standard_error": 0.072, "cells": 128, "mean_from_the_stack_with_no_layer": -0.121}, "r2SCAN": {"vacuum_step_hafnia_less_silica_eV": -0.941, "slab_gap_eV": 3.903, "highest_filled_state_shares": {"Si": 0.0, "O": 0.95, "Hf": 0.03, "Dy": 0.02, "Lu": 0.0}, "lowest_empty_state_shares": {"Si": 0.0, "O": 0.39, "Hf": 0.61, "Dy": 0.0, "Lu": 0.0}, "threshold_shift_V": -0.567, "largest_force_left_eV_per_angstrom": 0.318, "dopants": {"Dy": {"effective_coordination_number": 5.13, "oxygen_bond_angstrom": 2.264, "share_of_its_oxygens_on_Si": 0.57, "share_of_its_oxygens_on_Hf": 0.52}, "Lu": {"effective_coordination_number": 5.47, "oxygen_bond_angstrom": 2.208, "share_of_its_oxygens_on_Si": 0.68, "share_of_its_oxygens_on_Hf": 0.47}}, "Si_O_Si_bridges": 38, "oxygens_on_one_Si": 20, "O_O_bonds": 0}, "structure_from_the_learned_potentials": {"cell_angstrom": [10.5, 10.5, 29.0], "elements": "Si O O O O O O Si O Si O O Si O Si Si O O O O O O O Si O Si Si Si O Si O O Si O Si O O O Si Si O O O O O O Si Si O O O O O O Si Si O O O O O Si Si O O O O Si O Si O Si O Hf Hf O Hf Hf Hf O O Hf Hf O O Hf Hf O Hf O O O O O O O Hf O Hf Hf O O O Hf O O O O O O Hf O O Hf O O O Hf O O O Hf O O O Hf O Hf O O O O O O O Hf Hf O Hf Hf O O O O O O O Dy O O Lu Dy Lu Lu O O Lu Dy O O O O Dy O", "tags": "00010101010100010110011010101001110000010110100111100011001011001011111012222121222122121121212221111221221122111111122222211221112121211221211111111111111111111111", "positions_angstrom": [[4.192, 7.309, 6.224], [10.113, 2.678, 6.9], [5.676, 0.878, 5.102], [7.696, 4.777, 12.666], [7.445, 2.252, 6.608], [4.51, 7.605, 12.942], [2.158, 2.069, 6.379], [5.574, 8.24, 11.863], [2.629, 6.923, 5.997], [1.045, 1.471, 12.735], [1.363, 6.406, 8.325], [1.692, 1.79, 11.251], [7.486, 5.762, 8.559], [6.693, 7.176, 8.446], [5.198, 10.013, 5.921], [7.985, 0.406, 9.673], [8.448, 8.192, 6.358], [7.68, 5.312, 10.098], [0.771, 10.4, 12.891], [10.499, 6.681, 5.957], [5.989, 3.708, 5.234], [4.876, 3.192, 10.063], [1.611, 9.999, 15.62], [3.377, 1.341, 7.174], [1.533, 7.599, 14.436], [1.363, 6.176, 6.697], [5.933, 10.191, 14.085], [5.959, 2.256, 5.984], [4.032, 0.822, 10.916], [1.162, 3.162, 7.06], [6.44, 9.789, 6.942], [1.228, 7.189, 11.474], [1.472, 4.92, 9.261], [8.677, 0.229, 11.132], [8.837, 1.728, 7.205], [5.156, 6.067, 5.865], [8.263, 9.516, 8.761], [6.666, 4.734, 7.605], [5.213, 7.354, 9.062], [0.247, 5.9, 11.601], [4.788, 8.552, 5.318], [6.058, 2.057, 12.099], [4.985, 5.884, 9.799], [4.737, 2.256, 7.085], [6.417, 0.86, 9.789], [1.644, 3.34, 8.616], [6.424, 5.077, 6.01], [5.357, 1.728, 10.678], [6.034, 9.639, 12.513], [6.558, 3.23, 14.399], [9.292, 6.645, 11.736], [8.926, 6.031, 7.875], [8.643, 1.626, 8.813], [3.774, 10.405, 6.59], [7.451, 4.558, 14.314], [7.812, 5.958, 11.581], [4.245, 7.67, 7.822], [7.83, 5.786, 5.51], [5.081, 8.402, 10.311], [1.404, 4.589, 6.374], [2.741, 4.972, 10.229], [0.642, 8.697, 15.311], [8.938, 6.659, 6.365], [8.978, 0.225, 6.593], [9.638, 9.703, 18.134], [2.813, 1.052, 8.672], [0.187, 4.991, 10.249], [2.534, 0.742, 10.246], [1.714, 9.872, 10.271], [4.292, 4.623, 10.6], [6.813, 7.187, 11.832], [8.029, 9.513, 7.15], [4.667, 1.552, 19.294], [9.605, 1.56, 23.471], [4.358, 9.394, 22.37], [0.859, 7.955, 23.894], [6.106, 1.559, 23.472], [2.24, 1.303, 15.932], [9.605, 6.81, 23.47], [2.32, 1.972, 18.316], [2.607, 8.277, 22.078], [7.855, 9.397, 22.373], [2.607, 6.807, 23.467], [7.646, 6.67, 19.247], [0.853, 5.514, 23.837], [0.856, 4.143, 22.368], [2.723, 5.645, 19.81], [7.851, 5.516, 23.843], [4.322, 8.351, 18.468], [2.43, 7.19, 18.543], [7.857, 2.709, 23.897], [0.976, 4.781, 16.306], [6.107, 3.029, 22.082], [3.899, 2.559, 16.186], [7.858, 7.958, 23.898], [4.356, 7.955, 23.896], [7.855, 4.146, 22.371], [0.823, 5.083, 12.876], [9.354, 5.798, 19.748], [6.343, 0.225, 19.559], [4.356, 7.335, 16.71], [2.606, 3.027, 22.076], [4.354, 2.706, 23.896], [0.826, 8.645, 18.56], [7.852, 0.267, 23.846], [9.594, 0.308, 21.886], [3.608, 5.72, 14.762], [4.259, 4.288, 20.204], [0.859, 2.705, 23.895], [2.602, 0.303, 21.885], [2.85, 0.533, 19.728], [7.874, 9.588, 20.284], [10.058, 2.106, 18.834], [5.167, 7.028, 14.933], [0.619, 2.285, 16.262], [7.342, 0.944, 17.745], [4.375, 9.66, 20.216], [0.857, 9.393, 22.369], [9.605, 8.281, 22.082], [6.102, 0.306, 21.886], [0.853, 0.264, 23.838], [4.356, 4.144, 22.369], [2.603, 5.552, 21.884], [5.995, 4.144, 18.176], [9.6, 9.086, 15.116], [6.107, 6.807, 23.47], [6.1, 5.556, 21.884], [6.162, 5.483, 19.75], [7.743, 1.633, 20.11], [4.622, 6.821, 19.732], [4.357, 0.264, 23.841], [0.689, 7.836, 16.737], [6.107, 8.28, 22.082], [0.916, 10.099, 20.146], [9.594, 5.556, 21.885], [0.792, 3.553, 17.989], [9.402, 0.445, 19.765], [9.606, 3.031, 22.082], [2.606, 1.558, 23.469], [4.226, 3.134, 18.102], [4.356, 5.513, 23.84], [0.152, 7.279, 19.757], [7.839, 4.337, 20.295], [2.791, 4.592, 18.054], [8.841, 4.244, 15.004], [2.071, 2.086, 13.949], [2.726, 9.726, 18.225], [7.992, 2.969, 18.414], [6.042, 8.888, 15.079], [9.548, 4.62, 18.167], [8.045, 1.612, 12.852], [0.126, 9.147, 11.379], [2.683, 6.378, 12.959], [0.274, 3.792, 14.595], [0.983, 4.509, 20.061], [6.049, 9.247, 18.101], [2.278, 6.376, 16.406], [4.57, 2.785, 13.831], [6.712, 5.878, 14.89], [4.666, 0.642, 14.295], [10.126, 2.26, 13.027], [4.247, 4.658, 12.221], [7.93, 9.736, 16.517], [7.382, 0.406, 14.405]]}, "structure_after_r2SCAN": {"cell_angstrom": [10.5, 10.5, 29.0], "elements": "Si O O O O O O Si O Si O O Si O Si Si O O O O O O O Si O Si Si Si O Si O O Si O Si O O O Si Si O O O O O O Si Si O O O O O O Si Si O O O O O Si Si O O O O Si O Si O Si O Hf Hf O Hf Hf Hf O O Hf Hf O O Hf Hf O Hf O O O O O O O Hf O Hf Hf O O O Hf O O O O O O Hf O O Hf O O O Hf O O O Hf O O O Hf O Hf O O O O O O O Hf Hf O Hf Hf O O O O O O O Dy O O Lu Dy Lu Lu O O Lu Dy O O O O Dy O", "tags": "00010101010100010110011010101001110000010110100111100011001011001011111012222121222122121121212221111221221122111111122222211221112121211221211111111111111111111111", "positions_angstrom": [[4.192, 7.309, 6.224], [10.113, 2.678, 6.9], [5.676, 0.878, 5.102], [8.022, 4.889, 12.679], [7.445, 2.252, 6.608], [4.603, 7.732, 12.8], [2.158, 2.069, 6.379], [5.676, 8.354, 11.756], [2.629, 6.923, 5.997], [1.182, 1.551, 12.612], [1.363, 6.406, 8.325], [1.728, 1.872, 11.102], [7.486, 5.762, 8.559], [6.693, 7.176, 8.446], [5.198, 10.013, 5.921], [7.98, 0.405, 9.661], [8.448, 8.192, 6.358], [7.684, 5.329, 10.111], [1.013, 10.48, 12.811], [10.499, 6.681, 5.957], [5.989, 3.708, 5.234], [4.84, 3.157, 9.945], [1.645, 10.146, 15.388], [3.377, 1.341, 7.174], [1.707, 7.817, 14.086], [1.363, 6.176, 6.697], [6.027, 10.327, 13.886], [5.959, 2.256, 5.984], [4.032, 0.782, 10.884], [1.162, 3.162, 7.06], [6.44, 9.789, 6.942], [1.297, 7.265, 11.311], [1.472, 4.918, 9.243], [8.684, 0.3, 11.115], [8.837, 1.728, 7.205], [5.156, 6.067, 5.865], [8.263, 9.516, 8.761], [6.666, 4.734, 7.605], [5.213, 7.354, 9.062], [0.301, 6.012, 11.504], [4.788, 8.552, 5.318], [6.074, 2.105, 11.965], [4.99, 5.891, 9.778], [4.737, 2.256, 7.085], [6.399, 0.834, 9.7], [1.644, 3.34, 8.616], [6.424, 5.077, 6.01], [5.337, 1.7, 10.586], [6.105, 9.792, 12.314], [6.728, 3.318, 14.17], [9.362, 6.81, 11.596], [8.926, 6.031, 7.875], [8.643, 1.626, 8.813], [3.774, 10.405, 6.59], [7.67, 4.605, 14.306], [7.919, 6.044, 11.553], [4.245, 7.67, 7.822], [7.83, 5.786, 5.51], [5.144, 8.465, 10.23], [1.404, 4.589, 6.374], [2.751, 4.983, 10.204], [0.726, 8.864, 14.912], [8.938, 6.659, 6.365], [8.978, 0.225, 6.593], [9.92, 10.298, 17.588], [2.813, 1.052, 8.672], [0.184, 5.016, 10.218], [2.522, 0.722, 10.217], [1.657, 9.884, 10.224], [4.305, 4.59, 10.508], [6.874, 7.238, 11.824], [8.029, 9.513, 7.15], [5.049, 2.066, 18.864], [9.948, 2.128, 22.965], [4.7, 9.962, 21.864], [1.201, 8.523, 23.389], [6.449, 2.127, 22.966], [2.631, 1.327, 15.705], [9.948, 7.378, 22.964], [2.671, 2.815, 18.466], [2.95, 8.845, 21.572], [8.198, 9.965, 21.868], [2.949, 7.375, 22.961], [7.958, 7.209, 18.661], [1.196, 6.082, 23.331], [1.199, 4.711, 21.863], [3.092, 6.273, 19.329], [8.194, 6.084, 23.338], [4.611, 8.93, 17.956], [2.712, 7.896, 18.142], [8.2, 3.277, 23.392], [1.254, 5.065, 15.9], [6.449, 3.597, 21.576], [4.113, 2.831, 15.953], [8.2, 8.526, 23.392], [4.698, 8.523, 23.39], [8.198, 4.714, 21.866], [0.878, 5.211, 12.785], [9.669, 6.364, 19.237], [6.684, 0.777, 19.038], [4.538, 7.71, 16.324], [2.949, 3.595, 21.571], [4.697, 3.274, 23.39], [1.074, 9.214, 17.964], [8.194, 0.835, 23.34], [9.937, 0.876, 21.381], [3.818, 5.894, 14.538], [4.599, 4.865, 19.718], [1.201, 3.273, 23.389], [2.944, 0.871, 21.379], [3.187, 1.103, 19.314], [8.206, 10.131, 19.775], [10.337, 2.665, 18.404], [5.419, 7.127, 14.687], [1.156, 2.488, 16.133], [7.668, 1.421, 17.242], [4.673, 10.157, 19.702], [1.2, 9.961, 21.864], [9.948, 8.849, 21.576], [6.444, 0.874, 21.38], [1.196, 0.832, 23.333], [4.699, 4.712, 21.863], [2.946, 6.12, 21.379], [6.304, 4.66, 17.691], [9.713, 9.214, 14.546], [6.449, 7.375, 22.965], [6.443, 6.124, 21.378], [6.511, 6.029, 19.229], [8.054, 2.188, 19.566], [4.958, 7.384, 19.191], [4.699, 0.832, 23.336], [0.699, 8.023, 16.358], [6.45, 8.848, 21.577], [1.276, 10.614, 19.603], [9.937, 6.124, 21.379], [1.135, 4.05, 17.685], [9.712, 0.994, 19.271], [9.949, 3.599, 21.576], [2.949, 2.126, 22.963], [4.517, 3.672, 17.764], [4.699, 6.081, 23.334], [0.344, 7.946, 19.202], [8.164, 4.902, 19.782], [3.14, 5.241, 17.593], [8.972, 4.11, 15.105], [2.275, 2.199, 13.717], [3.12, 10.568, 17.531], [8.311, 3.513, 17.806], [6.28, 8.983, 14.771], [9.889, 5.152, 17.719], [8.113, 1.885, 12.708], [0.112, 9.207, 11.454], [2.815, 6.45, 12.742], [0.467, 3.826, 14.45], [1.31, 5.16, 19.596], [6.355, 9.745, 17.581], [2.474, 6.741, 16.063], [4.688, 2.929, 13.677], [6.955, 5.932, 14.864], [4.732, 0.724, 14.216], [10.26, 2.315, 12.929], [4.328, 4.647, 12.122], [8.136, 10.074, 16.145], [7.445, 0.608, 14.186]]}, "notes_on_the_results": {"known_limit": "Where our DFT code holds a lanthanide's 4f shell in the core, it uses pslibrary's PAW files with an added f projector. That projector was set by agreement with VASP, so a repeat in VASP isn't wholly independent. "}, "run_times": ["melt and quench of 2 cells with the learned potential PET-MAD, 64 runs (164 atoms): 3,044 to 5,144 s each on 4 vCPUs (AMD EPYC).", "r²SCAN relaxation in our DFT code, 128 runs (164 atoms): 127 to 1,263 s each on 16 vCPUs (AMD EPYC, Intel Xeon).", "HSE06 single point in our DFT code, 4 runs (164 atoms): 567 to 900 s each on 16 vCPUs (AMD EPYC)."]}